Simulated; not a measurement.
{"formula": "K2BaBe2F8", "space_group": "R-3m", "property": "orbital make-up of the electronic states", "method": {"name": "r²SCAN, with Löwdin's projections of the states", "program": "our DFT code", "known_error": "In our tests on 61 crystals, our DFT code and VASP agreed within 0.05 eV on a centre and 1 point on a share nine times in ten, but another choice of orbitals often changes a share by 10 to 60% of itself, and typically moves a centre by 0.1 eV, or by 0.3 for an early metal's d and 0.7 for a metal's p."}, "notes": ["Our DFT code projects the states on free atoms' orbitals, made orthogonal by Löwdin's method, and our own script averages over energy, so counts and shares are approximate.", "A shell's centre is the mean energy of the middle 80% of its filled states, over all its element's atoms, and its marks are the means around their 10% and 90% points. Its count includes its share of the bonds, so a formally empty shell has one too.", "What a shell has below the lowest energy that is counted, as in the 2s bands of N, O and F, is left out, so its count can be short.", "Energies are from the valence-band top, and states are counted down to −12 eV, or −17 for K 3p and Ba 5p. A shell may have gaps between its marks, so its centre is a mean and needn't be a level. Weight in a distant band can pull a mark far out, and the centre too.", "The shares of the highest filled and the lowest empty state are means over any states that are degenerate with them. Those within 0.3 eV can differ, since a flatter band nearby can outweigh that state.", "The empty d shell of Ba is projected on for the shares, and not for the counts.", "The d shell of Ba is wide enough to take in part of the neighbours' states, so its weight in the filled states can be too high.", "These states are calculated without spin–orbit coupling, which would split Ba 5p.", "The remaining notes are on the crystal's structure and ground state.", "The gap of a halide in r²SCAN is typically 25 to 35% too narrow, by our tests."], "caution": "Some of these results are doubtful; see the notes after them.", "values": {"filled_shells": {"K 3p": {"electrons_per_atom": 6.0, "centre_eV": -9.1, "lower_mark_eV": -9.3, "upper_mark_eV": -8.9}, "Ba 5p": {"electrons_per_atom": 5.9, "centre_eV": -8.18, "lower_mark_eV": -8.2, "upper_mark_eV": -6.9}, "F 2p": {"electrons_per_atom": 5.7, "centre_eV": -1.14, "lower_mark_eV": -2.7, "upper_mark_eV": -0.2}}, "shares_within_0.3_eV_of_the_valence_band_top_percent": {"F 2p": 98, "the rest": 1}, "shares_within_0.3_eV_of_the_conduction_band_bottom_percent": {"Ba 5d": 16, "F 2p": 2, "the rest": 82}, "shares_of_the_highest_filled_state_percent": {"F 2p": 97, "the rest": 3}, "shares_of_the_lowest_empty_state_percent": {"Ba 5d": 14, "F 2p": 1, "the rest": 86}}, "structure": {"cell": {"a": 5.444, "c": 20.93}, "sites": [["K", "6c", 0, 0, 0.2033], ["Ba", "3a", 0, 0, 0], ["Be", "6c", 0, 0, 0.4079], ["F", "6c", 0, 0, 0.3332], ["F", "18h", 0.1551, 0.8449, 0.568]], "relaxed_in": "r²SCAN", "starting_structure": "a calculated one, made by putting other elements into a structure from the Materials Project or the Crystallography Open Database and relaxing it with the learned potential PET-OMat"}, "ground_state": {"method": "r²SCAN", "program": "our DFT code", "energy_above_hull_meV_per_atom": 0, "magnetic_order": "none"}, "notes_on_the_results": {"notes": ["The highest energy at which K 3p holds most of the states is −8.92 eV, and the next band begins 0.65 eV above that. The highest energy at which Ba 5p holds most of the states is −8.12 eV, and the next band begins 4.75 eV above that.", "The rest of the states lies in shells that aren't named, such as most elements' outer s, or in no orbital, as between the atoms. At the conduction-band bottom it is so large that the named shells are a poor description. Most metals' empty p shells aren't projected on, so their neighbours' counts and shares take in part of that weight."]}, "run_times": {"this_property": ["Our DFT code, r²SCAN single point with density of states, 2 runs (13 atoms, 6×6×6 k-mesh, 12×12×12 k-mesh for the density of states): 7 s each on 16 vCPUs (AMD EPYC).", "Of these, the runs added for the analysis of the shells (methods run: r²SCAN) used 1.9 vCPU-minutes.", "Of these, the runs added for the analysis of the band edges (methods run: r²SCAN) used 1.9 vCPU-minutes.", "A calculation may also rest on runs that weren't added for it."]}}